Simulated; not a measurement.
{"formula": "Sn2O(SO4)", "space_group": "P-42_1c", "property": "point defect", "of": {"defect": "interstitial Cu"}, "method": {"name": "HSE06 supercell at one k-point, with the atoms held where r²SCAN left them after a search in PBEsol, and corrected for its size", "program": "VASP 6.6.1, with our DFT code for the band gap and the permittivities, and pydefect 0.10.1 for the correction"}, "notes": ["Charges from +3 to −3 were calculated, in a supercell of 128 atoms whose images lie 14.2 Å apart. There, at one mean-value k-point, away from Γ, VASP relaxed 17 defect structures with PBEsol, and then, with r²SCAN, the best at each charge that the defect held. A relaxation stops, often at its first step in the second functional, once it is predicted to gain under 4 meV more in the first or 8 meV in the second, and that gain is counted. One that runs out of steps may have up to 50 meV left. The size correction (after Kumagai and Oba) uses a static permittivity of 15.7 to 17.3 by axis.", "A charge more negative than −1 would be unusual for this defect, and isn't counted. Its last electrons may be trapped on the host's atoms beside it.", "Each charge's spin was chosen at a k-point that splits degenerate levels, and in PBEsol unless another came close there, so a higher one may be the true one. Only its likeliest places were calculated, so a lower one may have been missed. Only the nearest neighbours are listed, so longer bonds may be left out.", "The remaining notes are on the crystal's structure and ground state.", "The gap in r²SCAN is typically 20 to 30% too narrow, by our tests."], "caution": "Some of these results are doubtful; see the notes after them.", "structure": {"cell": {"a": 10.979, "c": 8.974}, "sites": [["Sn", "8e", 0.005, 0.1618, 0.1337], ["Sn", "8e", 0.0154, 0.2896, 0.757], ["S", "8e", 0.2072, 0.7925, 0.5078], ["O", "8e", 0.0169, 0.1266, 0.8881], ["O", "8e", 0.102, 0.8322, 0.5989], ["O", "8e", 0.1521, 0.321, 0.438], ["O", "8e", 0.1583, 0.7151, 0.0055], ["O", "8e", 0.1653, 0.1871, 0.65]], "relaxed_in": "r²SCAN", "starting_structure": "a calculated one from the Materials Project"}, "values": {"host_band_gap_eV": 4.59, "stable_charges": null, "transition_levels": [{"charges": "+3/+2", "above_valence_band_eV": null, "below_conduction_band_eV": null}, {"charges": "+2/+1", "above_valence_band_eV": 1.08, "below_conduction_band_eV": 3.52}, {"charges": "+1/-1", "above_valence_band_eV": 3.07, "below_conduction_band_eV": 1.52}]}, "ground_state": {"method": "r²SCAN", "program": "our DFT code", "energy_above_hull_meV_per_atom": 164, "magnetic_order": "none"}, "notes_on_the_results": {"notes": ["VASP then ran HSE06 on seven of the defect's structures and on the perfect cell, with the atoms held. Those are the states that were stable in r²SCAN or might become so, with any other spin that lay lowest in PBEsol but that neither of the two could hold, and the hybrid hasn't tested any other charge. The valence-band top is the perfect cell's highest level, moved by r²SCAN's step from its k-point to the true top, and the gap of 4.6 eV is HSE06's by our DFT code. These values leave out spin–orbit coupling, which narrows the ground state's gap by 0.02 eV.", "The study in r²SCAN has these doubts. At a charge of +3, but for the move of the valence-band top to HSE06's, holes are bound hardly more deeply than in the perfect crystal, if at all, and may lie on the host. So that charge isn't counted. At a charge of −3, but for the move of the conduction-band bottom to HSE06's, electrons are bound hardly more deeply than in the perfect crystal, if at all, and may lie on the host. So that charge isn't counted. Whether a charge more positive than +2 is stable isn't known, since that turns on an energy that this method can't give. Whether a charge more negative than −1 is stable isn't known, since that turns on an energy that this method can't give. The hybrid ran only on its structures, so a level beside a charge of +3 and −3 isn't settled here either.", "As the Fermi level rises through the gap, the defect's charge seems to go from +3 to +2, then +1, then −1, then −3. (+3/+2) isn't settled, and came out 0.20 eV above the valence-band top and 4.39 eV below the conduction-band bottom. (+2/+1) lies 1.08 eV above the valence-band top and 3.52 eV below the conduction-band bottom. (+1/−1) lies 3.07 eV above the valence-band top and 1.52 eV below the conduction-band bottom. It takes more than one electron at once (negative U), and there the charge 0 lies 0.27 eV higher. (−1/−3) isn't settled, and came out 3.75 eV above the valence-band top and 0.85 eV below the conduction-band bottom. It takes more than one electron at once (negative U), and there the charge −2 lies 0.17 eV higher.", "Counting from the valence-band top, the study from r²SCAN's energies, in the same gap, has (+3/+2) at 0.26 eV; (+2/+1) at 1.05 eV; (+1/−1) at 2.99 eV; (−1/−3) at 3.74 eV. Not all of that study's levels are settled.", "At a charge of +1, it has 2 O at 1.95 Å. At a charge of +2, with one unpaired electron and 77% of the atoms' spin on one Cu, it has 4 O at 1.96 Å. At a charge of −1, it has 4 Sn at 2.61 to 2.79 Å and 1 O at 2.87 Å, and one Sn atom has moved 1.0 Å towards it. At a charge of +3, with two unpaired electrons and 65% of the atoms' spin on one Cu and one Sn, it has 4 O at 1.96 Å. At a charge of −3, it has 4 Sn at 2.54 to 2.79 Å and 1 O at 2.90 Å, and one Sn atom has moved 1.2 Å towards it.", "Where Cu has a partly filled d or f shell, its levels are less sure, since its structures and spins come from semilocal functionals, and a hybrid too can misplace such a shell. That near the valence-band top, and at so high a charge, (+3/+2) may not lie in the gap at all, given the error of the correction for the cell's size.", "In the study in r²SCAN, the last hole at a charge of +2 is bound hardly more deeply, if at all, than one that traps itself in the perfect crystal, which gains 1.01 eV with its self-interaction avoided. So it may belong or pass to the host, and that charge may not be stable. HSE06 often makes so wide a gap too narrow, by a few tenths of an eV or, in the widest, by over 2 eV, so levels may lie further from one edge or both than is given, and one just inside the true gap may be missed.", "The remaining notes are on the crystal's structure and ground state.", "Learned potentials relaxed some other structures of this formula and put them higher, and DFT didn't calculate them, so one may still be lower."], "on_the_method": {"known_error": "This sort of defect wasn't checked systematically, but donors' levels deeper than 0.1 eV were 0.3 eV from measured ones on average, and anion vacancies' 0.5 eV."}}, "run_times": {"this_property": ["Our DFT code, r²SCAN single point, 2 runs (64 atoms): 30 s (3×3×3 k-mesh) and 2.2 min (54 k-points) on 4 vCPUs (Intel Xeon).", "Our DFT code, HSE06 single point (64 atoms, 4 k-points): 5.3 min on 32 vCPUs (Intel Xeon).", "Our DFT code, r²SCAN single point with band energies (64 atoms, 16 k-points, bands at 4 k-points): 25 s on 16 vCPUs (Intel Xeon).", "Our DFT code, r²SCAN DFPT Γ-point phonons, permittivity and Born charges with their ground state (64 atoms, 3×3×3 k-mesh, further k-points of its own for the field's response): 9.2 min on 16 vCPUs (AMD EPYC).", "pydefect, finite-size charge corrections, 27 runs: 2 to 3 s each on 4 vCPUs, summing to 61 s.", "Its runs, timed or not, include those on the perfect crystal, and the semilocal search for the defect's structures."]}}